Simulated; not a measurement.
{"formula": "Pt5AgZn4", "space_group": "P4/mmm", "property": "optical response and colour of a metal", "method": {"name": "r²SCAN", "program": "dft", "known_error": "In our tests on 21 metals, its reflectance near 633 nm missed the measured one by 4 percentage points in the median, but by 19 to 28 in copper, TiN and AuAl₂, and in an earlier test by 38 in VN."}, "notes": ["The spectrum is that of independent particles, without local fields or spin–orbit coupling. The free electrons' damping isn't calculated, but taken as 0.1 eV. The transitions between bands are smeared by 0.1 eV, and their lifetimes, which would smooth peaks and dips, are left out.", "A reflectance is a flat surface's at normal incidence, and the colour is that of its mirror reflection in daylight. They and ε are means over polarisations. The film is free-standing and has that mean ε, and the sunlight is AM1.5G. The sphere is far smaller than the wavelength, and a value for a range is a mean over photon energy.", "The lowest plasmon is taken as the first energy at which ε₁ rises through zero with an ε₂ under 2, or under 5 if that zero is sharp."], "structure": {"cell": {"a": 2.86, "c": 17.781}, "sites": [["Pt", "1a", 0, 0, 0], ["Pt", "2g", 0, 0, 0.194], ["Pt", "2g", 0, 0, 0.3852], ["Ag", "1d", 0.5, 0.5, 0.5], ["Zn", "2h", 0.5, 0.5, 0.0973], ["Zn", "2h", 0.5, 0.5, 0.2921]], "relaxed_in": "r²SCAN", "starting_structure": "a calculated one from the Alexandria database"}, "values": {"unscreened_plasma_energy_of_free_electrons_eV": 7.11, "polarisation_of_plasmon_and_onset": "none, as they are those of the mean ε", "lowest_plasmon_eV": null, "interband_onset_eV": null, "reflectance_percent": {"450 nm": 54, "550 nm": 58, "633 nm": 60, "650 nm": 61}, "permittivity_at_633_nm": {"ε1": -6.0, "ε2": 15}, "interband_ε2": {"0.5 eV": 28, "0.75 eV": 22, "1 eV": 19, "1.25 eV": 16, "1.5 eV": 16, "2 eV": 14, "3 eV": 10, "5 eV": 5.7}, "plasmonic_quality_−ε1/ε2_at_633_nm": 0.4, "colour_CIELAB": {"L*": 81, "a*": 0, "b*": 4, "C*": 4}, "sunlight_absorbed_by_an_opaque_piece_percent": 33, "daylight_through_a_10_nm_film_percent": 28, "width_of_hyperbolic_range_eV": 0.0, "absorption_of_a_small_sphere_in_water_um2_per_um3": {"400 to 700 nm": 20, "700 to 1350 nm": 5.5}, "mean_interband_ε2_from_800_to_2500_nm": 19}, "ground_state": {"method": "r²SCAN", "program": "dft", "energy_above_hull_meV_per_atom": 6, "magnetic_order": "none"}, "notes_on_the_results": {"notes": ["The mean ε₁ first rises through zero at 4.91 eV, but with an ε₂ of 5.8 that is too damped to count as a plasmon. The mean ε has no plasmon up to 24 eV.", "The mean ε₂ of the transitions between bands is already over 1 at 0.3 eV, the lowest energy that is looked at, so no onset is given.", "At 633 nm, by axis, ε is −1.9 + 17i across c and −14 + 11i along c. Depending on the polarisation, it reflects 53% across c and 74% along c, a contrast of 21 points.", "The absorption of a small sphere of it in water has no strong, clear peak between 0.5 and 5 eV, but rises to 66 μm² per μm³ by 5 eV. The sphere's plasmon needs ε₁ near −3.5 and a small ε₂.", "From 6.42 eV to 7.09 eV, ε₁ is negative for one polarisation and positive for another, and that is the widest of several such stretches. But to count as hyperbolic it has to be larger in size than ε₂ in both, and no such range is 0.05 eV wide. Within that stretch it comes nearest at 6.60 eV, where ε is −0.22 + 5.6i across c and 0.32 + 4.9i along c."]}, "run_times": {"this_property": ["r²SCAN single point with independent-particle optics (10 atoms, 484 k-points, 242-point k-mesh for the optics, 152 bands, k·p interpolation between the k-points): 2.0 min on 4 vCPUs (AMD EPYC)."]}}